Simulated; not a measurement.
{"formula": "Ni3Pt7", "space_group": "C2/m", "property": "relaxed structure and formation energy", "method": {"name": "r²SCAN", "program": "dft", "known_error": "On magnetic metals in our tests, it missed measured formation enthalpies by 0.08 eV per atom and volumes by 2% on average. Its competing phases and elements may have used one too. Put on one zero, their energies agreed within 0.13 meV per atom in nine of ten, but about one magnetic run in fifty ended in another state."}, "notes": ["A learned potential took the relaxation's first steps, and DFT finished it. No distortion of lower symmetry was looked for, except any that an order of spins or orbitals brings, so the crystal may be unstable against one.", "The values with spin–orbit coupling rest on a further run, with no atom moved and the spins started along c. All the others leave it out.", "The hull is built from a list of measured and predicted phases of these elements, in the same method. Most of those were relaxed by a learned potential and then loosely by DFT, which in a few left the potential's cell as it was.", "In our tests the cohesive energies of 22 transition metals missed by 0.4 eV per atom on average, and a compound carries its elements' errors in proportion.", "The states at the Fermi level are averaged over about 0.1 eV.", "A label such as Ni1 counts that element's sites, in the structure's order.", "The formation energy is relative to ferromagnetic fcc Ni and fcc Pt.", "Our list of phases has no other structure of this formula, so none was compared.", "r²SCAN can give a metal moments that are too large, or that the real one lacks, and can choose the wrong order."], "values": {"formation_energy_eV_per_atom": -0.093, "energy_above_hull_meV_per_atom": 22, "cohesive_energy_eV_per_atom": 5.47, "band_gap_eV": 0.0, "states_at_fermi_level_per_eV_per_atom": 0.99, "unenhanced_sommerfeld_coefficient_mJ_per_K2_per_mol_of_atoms": 2.32, "density_g_per_cm3": 18.15, "volume_Å3_per_atom": 14.1, "magnetic_order": "ferromagnetic", "kind_of_order_is_decided_in_this_method": true, "net_moment_μB_per_formula_unit": 4.86, "formation_energy_with_spin_orbit_eV_per_atom": -0.083, "band_gap_with_spin_orbit_eV": 0.0, "states_at_fermi_level_with_spin_orbit_per_eV_per_atom": 1.03, "dimensions_of_bonding": 3, "is_polar": false, "nearest_neighbours_Å": {"Ni–Pt": 2.61}, "neighbours": {"Ni1": "12 Pt at 2.66 to 2.79 Å [cuboctahedron]", "Ni2": "10 Pt at 2.61 to 2.77 Å and 2 Ni at 2.75 Å [cuboctahedron]", "Pt1": "4 Ni (2 at 2.70 and 2 at 2.71 Å) and 8 Pt (4 at 2.72 and 4 at 2.74 Å) [cuboctahedron]", "Pt2": "5 Ni at 2.65 to 2.75 Å and 7 Pt at 2.70 to 2.75 Å [cuboctahedron]", "Pt3": "5 Ni (1 at 2.61, 2 at 2.64 and 2 at 2.79 Å) and 7 Pt at 2.70 to 2.76 Å [cuboctahedron]", "Pt4": "4 Ni (2 at 2.66 and 2 at 2.77 Å) and 8 Pt at 2.71 to 2.76 Å [cuboctahedron]"}, "lowest_mixture_of_other_formulas": [{"formula": "NiPt2", "space_group": "I4/mmm", "share_of_atoms": 0.7, "formation_energy_eV_per_atom": -0.125, "structure_is_from": "Alexandria"}, {"formula": "Ni2Pt7", "space_group": "P-31m", "share_of_atoms": 0.3, "formation_energy_eV_per_atom": -0.093, "structure_is_from": "Alexandria"}], "energy_above_that_mixture_meV_per_atom": 22}, "measured": ["Measured on Pt0.7Ni0.3 (alloy, Fm-3m): formation enthalpy -7.238 kJ/mol (298 K, solid solution, from solid Pt and Ni)."], "structure": {"cell": {"a": 13.837, "b": 3.852, "c": 5.409, "beta": 101.96}, "sites": [["Ni", "2a", 0, 0, 0], ["Ni", "4i", 0.2, 0, 0.6044], ["Pt", "2c", 0, 0, 0.5], ["Pt", "4i", 0.2031, 0, 0.1123], ["Pt", "4i", 0.3928, 0, 0.6833], ["Pt", "4i", 0.4038, 0, 0.1889]], "relaxed_in": "r²SCAN", "before_relaxation": {"source": "a calculated one from the Alexandria database", "space_group": "C2/m", "cell": {"a": 13.955, "b": 3.849, "c": 5.491, "beta": 102.02}, "sites": [["Ni", "2a", 0, 0, 0], ["Ni", "4i", 0.2008, 0, 0.6016], ["Pt", "2c", 0, 0, 0.5], ["Pt", "4i", 0.202, 0, 0.1105], ["Pt", "4i", 0.3953, 0, 0.6906], ["Pt", "4i", 0.402, 0, 0.1938]]}}, "notes_on_the_results": {"notes": ["The relaxed crystal is itself among the listed phases, one from Alexandria."]}, "run_times": {"relaxation_and_ground_state": ["The learned potential PET-OMat, first guess at the structure, which DFT may not use (10 atoms): 14 s on 4 vCPUs (AMD EPYC).", "r²SCAN single point, 18 runs: from 15 s (10 atoms, 240 k-points, light settings) to 3.0 min (20 atoms, 144 k-points, spin-polarised, light settings) on 4 vCPUs, summing to 27 min.", "r²SCAN single point (20 atoms, 135 k-points, spin-polarised, light settings): 44 s on 16 vCPUs (Intel Xeon).", "r²SCAN relaxation, 3 runs (10 atoms, spin-polarised): from 5 s (280 k-points, 5 steps) to 5 s (800 k-points, 4 steps) on one H100 GPU, summing to 15 s.", "r²SCAN relaxation, 2 runs (20 atoms, spin-polarised, 5 steps): 63 s (144 k-points) and 81 s (400 k-points) on 16 vCPUs (AMD EPYC).", "r²SCAN single point with band energies (10 atoms, 800 k-points, bands at 431 k-points, spin-polarised): 5 s on one H100 GPU.", "r²SCAN single point with density of states (10 atoms, 144 k-points, 1,152-point k-mesh for the density of states, spin-polarised): 4 s on one H100 GPU.", "r²SCAN+SOC single point with density of states (10 atoms, 144 k-points, 1,152-point k-mesh for the density of states): 4.3 min on 16 vCPUs (AMD EPYC).", "Together these used 3.8 vCPU-hours and 24 s of an H100."]}}